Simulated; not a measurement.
{"formula": "CaPd6Au2", "space_group": "P4_2/mnm", "property": "Mössbauer parameters", "of": {"nucleus": "197Au"}, "method": {"name": "r²SCAN", "program": "dft", "known_error": "Those of linear gold(I) were 11 to 38% too small, and those of square-planar gold(III) up to 1.9 mm/s off, most of all where the measured one is near zero."}, "notes": ["Spin–orbit coupling is left out, which can move the gradients at and beside Au. In our tests it moved some heavy elements' by next to nothing, and Bi's in Bi₂Se₃ by over half."], "structure": {"cell": {"a": 8.508, "c": 4.077}, "sites": [["Ca", "2a", 0, 0, 0], ["Pd", "4f", 0.3317, 0.3317, 0], ["Pd", "8i", 0.0032, 0.3376, 0], ["Au", "4g", 0.3256, 0.6744, 0]], "relaxed_in": "r²SCAN", "starting_structure": "a calculated one from the Alexandria database"}, "values": {"sites": {"Au": {"isomer_shift_mm_per_s": null, "quadrupole_splitting_mm_per_s": -0.88, "Vzz_1e21_V_per_m2": -8.15, "asymmetry": 0.3, "Vzz_axis": "at right angles to c"}}}, "ground_state": {"method": "r²SCAN", "program": "dft", "energy_above_hull_meV_per_atom": 15, "magnetic_order": "none"}, "notes_on_the_results": {"notes": ["The parameters are for atoms at rest. Velocities are for the γ ray of 77.3 keV. The splitting has the sign of eQVzz, for the ground level's tabulated quadrupole moment Q of +547 mb (Stone, IAEA, INDC(NDS)-0833, 2021).", "At Au the isomer shift comes out as +2.21 mm/s.", "By Löwdin's projections in the DFT code, Au's d orbitals hold 9.70 electrons, and dxy + dx²−y² − (dxz + dyz)/2 − dz² is 0.00, with z along the axis of Vzz. These counts move charge from anions to cations, so they compare only between sites with like neighbours, and to about 0.03 electron. A positive imbalance makes Vzz more positive, but uneven p orbitals, which aren't counted, often outweigh it.", "The isomer shift is against a source in Pt, from the density at the nucleus by a straight line that is fitted to the measured shifts of 12 sites. It misses those by nearly a fifth of their range, so the shift isn't given as a value."]}, "run_times": {"this_property": ["r²SCAN single point with electric field gradients (18 atoms, 648 k-points): 78 s on 4 vCPUs (Intel Xeon).", "r²SCAN single point with electric field gradients on a coarser k-mesh as a check (18 atoms, 300 k-points): 2.0 min on 4 vCPUs (Intel Xeon).", "r²SCAN single point (18 atoms, 300 k-points): 98 s on 4 vCPUs (Intel Xeon).", "Together these used 20 vCPU-minutes."]}}